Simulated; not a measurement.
{"formula": "Ti2GaAl5", "space_group": "Pbam", "property": "relaxed structure and formation energy", "method": {"name": "r²SCAN", "program": "dft", "known_error": "On alloys and other crystals with few anions or none in our tests, it missed measured formation enthalpies by 0.05 eV per atom and volumes by 1.5% on average. Its competing phases and elements may have used any of our builds. Put on one zero, their energies agreed within 0.13 meV per atom in nine of ten, but about one magnetic run in fifty ended in another state."}, "notes": ["A learned potential took the relaxation's first steps, and DFT finished it. No distortion of lower symmetry was looked for, except any that an order of spins or orbitals brings, so the crystal may be unstable against one.", "The hull is built from a list of measured and predicted phases of these elements, in the same method. Most of those were relaxed by a learned potential and then loosely by DFT, which in a few left the potential's cell as it was.", "In our tests the cohesive energies of 22 transition metals missed by 0.4 eV per atom on average, and a compound carries its elements' errors in proportion.", "The states at the Fermi level are averaged over about 0.1 eV.", "A label such as Al1 counts that element's sites, in the structure's order.", "The formation energy is relative to ω-Ti (lower in r²SCAN than its usual form), α-Ga and fcc Al.", "Our list of phases has no other structure of this formula, so none was compared."], "structure": {"cell": {"a": 5.577, "b": 11.169, "c": 3.954}, "sites": [["Ti", "4g", 0.2506, 0.1248, 0], ["Ga", "2b", 0, 0, 0.5], ["Al", "2d", 0, 0.5, 0.5], ["Al", "4g", 0.2491, 0.3742, 0], ["Al", "4h", 0.0009, 0.2501, 0.5]], "relaxed_in": "r²SCAN", "before_relaxation": {"source": "a calculated one from the Alexandria database", "space_group": "Pbam", "cell": {"a": 5.612, "b": 11.231, "c": 3.985}, "sites": [["Ti", "4g", 0.25, 0.1251, 0], ["Ga", "2b", 0, 0, 0.5], ["Al", "2d", 0, 0.5, 0.5], ["Al", "4g", 0.2486, 0.3743, 0], ["Al", "4h", 0, 0.2504, 0.5]]}}, "values": {"formation_energy_eV_per_atom": -0.401, "energy_above_hull_meV_per_atom": 40, "cohesive_energy_eV_per_atom": 4.17, "band_gap_eV": 0.0, "states_at_fermi_level_per_eV_per_atom": 0.54, "unenhanced_sommerfeld_coefficient_mJ_per_K2_per_mol_of_atoms": 1.26, "density_g_per_cm3": 4.05, "volume_Å3_per_atom": 15.39, "magnetic_order": "none", "dimensions_of_bonding": 3, "is_polar": false, "nearest_neighbours_Å": {"Al–Al": 2.78, "Ti–Al": 2.78, "Ga–Al": 2.79}, "neighbours": {"Ti": "10 Al (1 at 2.78, 7 at 2.79 and 2 at 2.80 Å) and 2 Ga at 2.79 Å [cuboctahedron]", "Ga": "8 Al (4 at 2.79 and 4 at 2.80 Å) and 4 Ti at 2.79 Å [cuboctahedron]", "Al1": "2 Ga at 2.79 Å, 4 Ti at 2.79 Å and 6 Al at 2.79 Å [cuboctahedron]", "Al2": "4 Ti (1 at 2.78, 1 at 2.79 and 2 at 2.80 Å), 6 Al (2 at 2.78 and 4 at 2.79 Å) and 2 Ga at 2.80 Å [cuboctahedron]", "Al3": "7 Al (2 at 2.78 and 5 at 2.79 Å), 1 Ga at 2.79 Å and 4 Ti at 2.79 Å [cuboctahedron]"}, "shortest_distances_of_other_pairs_Å": {"Ti–Ti": 3.94, "Ga–Ga": 3.95}, "lowest_mixture_of_other_formulas": [{"formula": "TiAl3", "space_group": "I4/mmm", "share_of_atoms": 0.5, "formation_energy_eV_per_atom": -0.44}, {"formula": "TiGaAl2", "space_group": "I4/mmm", "share_of_atoms": 0.5, "formation_energy_eV_per_atom": -0.44, "structure_is_from": "OQMD"}], "energy_above_that_mixture_meV_per_atom": 40}, "notes_on_the_results": {"notes": ["No lower state came from starting with parallel or opposed spins."]}, "run_times": {"relaxation_and_ground_state": ["The learned potential PET-MAD, first guess at the structure, which DFT may not use (16 atoms): 16 s on 4 vCPUs (Intel Xeon).", "r²SCAN single point, 3 runs (16 atoms): from 12 s (160 k-points, light settings) to 19 s (140 k-points, light settings) on 4 vCPUs (Intel Xeon), summing to 48 s.", "r²SCAN single point, 8 runs: from 5 s to 13 s (both of those: 16 atoms, 140 k-points, spin-polarised, light settings) on 16 vCPUs, summing to 66 s.", "r²SCAN relaxation, 2 runs (16 atoms): 7 s (180 k-points, 5 steps) and 8 s (378 k-points, 4 steps) on 16 vCPUs (AMD EPYC).", "r²SCAN single point with band energies (16 atoms, 180 k-points, bands at 179 k-points): 7 s on 16 vCPUs (AMD EPYC).", "Together these used 28 vCPU-minutes."]}}